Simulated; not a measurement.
{"formula": "InAlN2", "space_group": "Pna2_1", "property": "second-order optical susceptibility", "method": {"name": "r²SCAN perturbation theory to third order, for the electrons at low frequency with the ions held", "program": "The DFT code for the response for the crystal's structure, with our own scripts for the figures over directions", "known_error": "In our tests on 17 crystals with gaps over 1.5 eV in r²SCAN, a main entry was typically 15% from the one measured with infrared light and at worst 3 times it, in NaNO₂, and small entries were far rougher."}, "notes": ["The response has local fields but no excitons, and keeps r²SCAN's own gap, which is about 2.1 eV on its k-mesh, though a mesh can miss the band edges.", "d is half of χ⁽²⁾, in Voigt's notation with x, y and z along a, b and c. Symmetry, and Kleinman's at low frequency, gives the entries that aren't listed, and all change sign in the inverted crystal.", "A powder's d is Kurtz and Perry's root mean square over orientations, which ignores phase matching. The largest d is a size, without its sign.", "The remaining notes are on the crystal's structure and ground state.", "The gap in r²SCAN is typically 20 to 30% too narrow, by our tests."], "values": {"powder_d_pm_per_V": 1.62, "largest_d_with_pump_and_harmonic_polarised_alike_pm_per_V": 2.69, "light_polarised_for_that_d": "at θ = 54° from z and φ = 90° from x", "d_pm_per_V": {"d32": -2.31, "d31": 1.35, "d33": -0.11}, "refractive_indices_for_light_polarised": {"along a": 2.309, "along b": 2.35, "along c": 2.377}, "miller_ratio_pm_per_V": 0.018}, "structure": {"cell": {"a": 5.714, "b": 6.646, "c": 5.359}, "sites": [["In", "4a", 0.0908, 0.1235, 0], ["Al", "4a", 0.0761, 0.6256, 0.0028], ["N", "4a", 0.0596, 0.6032, 0.3545], ["N", "4a", 0.1042, 0.147, 0.4061]], "relaxed_in": "r²SCAN", "starting_structure": "a calculated one from the Materials Project"}, "ground_state": {"method": "r²SCAN", "program": "dft", "energy_above_hull_meV_per_atom": 14, "magnetic_order": "none"}, "notes_on_the_results": {"notes": ["Miller's ratio is the powder's d over the cube of the mean linear susceptibility. The run bounds its own numerical error at 0.03 pm/V in an entry of d, which leaves out the errors of the cutoff and the PAW data.", "The structure was relaxed with older ones."]}, "run_times": {"this_property": ["r²SCAN DFPT Raman tensors and χ⁽²⁾ with their ground state (16 atoms, 80 k-points, further k-points of its own for the field's response): 23 min on 16 vCPUs (Intel Xeon)."]}}